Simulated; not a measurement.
{"formula": "Ba3Sr2Mg2Au4", "space_group": "P-3m1", "property": "electric field gradients and quadrupole couplings", "method": {"name": "r²SCAN+rVV10", "program": "dft", "known_error": "These runs use's own PAW data, which differ from the ground state's."}, "notes": ["The gradients are for atoms at rest. Vzz is the tensor's principal value of largest size. A coupling is the size of eQVzz/h, for the isotope's tabulated quadrupole moment Q (Stone, IAEA, INDC(NDS)-0833, 2021). A site's number counts its element's sites in the structure's order.", "Spin–orbit coupling is left out, which can move the gradients at and beside Au. In our tests it moved some heavy elements' by next to nothing, and Bi's in Bi₂Se₃ by over half."], "caution": "Some of these results are doubtful; see the notes after them.", "structure": {"cell": {"a": 4.715, "c": 19.69}, "sites": [["Ba", "1a", 0, 0, 0], ["Ba", "2c", 0, 0, 0.2432], ["Sr", "2d", "1/3", "2/3", 0.4164], ["Mg", "2d", "1/3", "2/3", 0.8773], ["Au", "2d", "1/3", "2/3", 0.1204], ["Au", "2d", "1/3", "2/3", 0.6614]], "relaxed_in": "r²SCAN+rVV10", "starting_structure": "a calculated one from the Alexandria database"}, "values": {"sites": {"Ba1": {"Vzz_1e21_V_per_m2": -6.28, "asymmetry": 0.0, "isotope": "137Ba", "quadrupole_coupling_size_MHz": 35.8, "highest_NQR_line_MHz": 17.9}, "Ba2": {"Vzz_1e21_V_per_m2": -1.02, "asymmetry": 0.0, "isotope": "137Ba", "quadrupole_coupling_size_MHz": 5.84, "highest_NQR_line_MHz": 2.92}, "Sr": {"Vzz_1e21_V_per_m2": 2.51, "asymmetry": 0.0, "isotope": "87Sr", "quadrupole_coupling_size_MHz": 18.5, "highest_NQR_line_MHz": 3.08}, "Mg": {"Vzz_1e21_V_per_m2": 2.15, "asymmetry": 0.0, "isotope": "25Mg", "quadrupole_coupling_size_MHz": 10.3, "highest_NQR_line_MHz": 3.1}, "Au1": {"Vzz_1e21_V_per_m2": 16.3, "asymmetry": 0.0, "Vzz_axis": "along c", "isotope": "197Au", "quadrupole_coupling_size_MHz": 216, "highest_NQR_line_MHz": 108}, "Au2": {"Vzz_1e21_V_per_m2": -4.2, "asymmetry": 0.0, "Vzz_axis": "along c", "isotope": "197Au", "quadrupole_coupling_size_MHz": 55.5, "highest_NQR_line_MHz": 27.8}}}, "ground_state": {"method": "r²SCAN+rVV10", "program": "dft", "energy_above_hull_meV_per_atom": 89, "magnetic_order": "none"}, "notes_on_the_results": {"notes": ["By Löwdin's projections in the DFT code, Au1's d orbitals hold 9.78 electrons, and dxy + dx²−y² − (dxz + dyz)/2 − dz² is 0.00, with z along the axis of Vzz; Au2's d orbitals hold 9.70 electrons, and dxy + dx²−y² − (dxz + dyz)/2 − dz² is −0.01, with z along the axis of Vzz. These counts move charge from anions to cations, so they compare only between sites with like neighbours, and to about 0.03 electron. A positive imbalance makes Vzz more positive, but uneven p orbitals, which aren't counted, often outweigh it.", "The gradient at Au1 and Au2 is less sure than the known error says. Those of linear gold(I) were 11 to 38% too small, and those of square-planar gold(III) up to 1.9 mm/s off, most of all where the measured one is near zero.", "At Ba1, Ba2, Sr and Mg, a coarser mesh of k-points may change the gradient by up to a quarter, or by 0.04 × 10²¹ V/m² where it is small."]}, "run_times": {"this_property": ["r²SCAN+rVV10 single point with electric field gradients (11 atoms, 784 k-points): 3.9 min on 4 vCPUs (Intel Xeon).", "r²SCAN+rVV10 single point with electric field gradients on a coarser k-mesh as a check (11 atoms, 324 k-points): 45 s on 4 vCPUs (Intel Xeon).", "r²SCAN+rVV10 single point (11 atoms, 324 k-points): 15 s on 16 vCPUs (AMD EPYC).", "Together these used 23 vCPU-minutes."]}}